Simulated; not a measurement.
{"formula": "CaCu3Ga2", "space_group": "Cmcm", "property": "Bader charges", "method": {"name": "r²SCAN, with Bader's analysis of the density", "program": "our DFT code", "known_error": "In our tests on over 100 crystals, our DFT code's and VASP's mean charges of an element differed by 0.01 e in the median, and by about 0.3 e at most, in perchlorates, where our DFT code's match a calculation with all the electrons."}, "notes": ["Sites are numbered by element in the order of the structure's list, and are given only where an element's atoms differ by 0.05 e or more.", "A Bader charge is not an oxidation state: in a salt it's usually smaller, and in an alloy it also counts how the atoms share the space.", "Our own script averages the atoms' charges, and gives any maximum of the density on a bond between two like atoms of a non-metal or metalloid to those atoms.", "Electrons between the atoms, as in an electride, count as an atom's unless the density has a maximum there."], "caution": "The crystal's structure or ground state is in some doubt; see the notes after the results.", "structure": {"cell": {"a": 9.641, "b": 8.124, "c": 5.101}, "sites": [["Ca", "4c", 0, 0.1861, 0.25], ["Cu", "4c", 0, 0.5656, 0.25], ["Cu", "8g", 0.1892, 0.7679, 0.25], ["Ga", "8e", 0.2816, 0, 0]], "relaxed_in": "r²SCAN", "starting_structure": "a calculated one from the Alexandria database"}, "values": {"mean_charges_e": {"Ca": 1.42, "Cu": -0.41, "Ga": -0.09}, "charges_of_unlike_sites_e": {"Cu1": -0.37, "Cu2": -0.43}, "mean_basin_volumes_Å3": {"Ca": 14.7, "Cu": 17.1, "Ga": 17.0}}, "ground_state": {"method": "r²SCAN", "program": "our DFT code", "energy_above_hull_meV_per_atom": 45, "magnetic_order": "none"}, "notes_on_the_results": {"notes": ["The remaining notes are on the crystal's structure and ground state.", "Another structure of this formula, one from Alexandria in space group P6/mmm, lies 28 meV per atom below the crystal."]}, "run_times": {"this_property": ["Our DFT code, r²SCAN single point with Bader charges (12 atoms, 448 k-points): 71 s on 4 vCPUs (Intel Xeon)."]}}